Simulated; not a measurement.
{"subject": "A step of wet etching: the Si–Si bond of Si(OH)₃–SiH(SiH₃)₂, attacked in water by water, with 3 further water molecules", "context": "The cluster is a free molecule that stands for one site of silicon, with no lattice to hold it. The etchant is met in rinses and every aqueous bath. Clusters and etchants are crossed systematically, so this needn't be a workable etch, and one step's rate isn't a film's etch rate.", "cluster_smiles": "O[Si:1](O)(O)[SiH:2]([SiH3])[SiH3]", "etchant_smiles": "[OH2:3]", "numbered_atoms": "1 is the centre, 2 leaves it, and 3 or an atom like it attacks. Protons on N, O, S and halogens are free to move, so the names are of the starting forms.", "total_charge": 0, "method": {"search": "A learned potential (OrbMol-v2), with a correction for the solvent that we fitted to DFT, searched at random for the complexes, intermediates and saddles, with protons passing directly or by way of the other molecules. It kept only paths on which the named etchant breaks the named bond, though a water may bind the centre too, and which leave the cluster's other bonds whole. So an attack by another of the molecules, on another bond or on a capping group may be faster. Most of that search ran on a quicker network that we taught to copy the potential, which then refined the lowest. All structures are closed shells, so no path by way of radicals, or of the solid's own electrons and holes, was searched.", "structures_and_vibrations": "B3LYP-D4 in PySCF, in a C-PCM continuum of water with SMD's radii (but at least 2 Å for metals), then converged the lowest candidates, followed each saddle downhill to both its ends by relaxations in short steps, and gave the vibrations, by differences of its forces. Its basis is def2-SVP on H to F, and def2-TZVP on heavier atoms without the main groups' f functions, with diffuse functions on N, chalcogens and halogens. Every structure, vibration and energy here is from DFT or beyond. ", "energies": "Final energies are single points by PySCF, in the def2-TZVPD basis with density fitting, in SMD's continuum of water at 25 °C, with SMD18's radii for Br and I and at least 2 Å for each metal. Elements past Kr have def2's scalar-relativistic core potentials, and there is no other relativity, no spin–orbit coupling and no counterpoise correction. The second continuum is C-PCM, with 1.2 times the van der Waals radii (1.32 Å for H, and at least 2.4 Å for metals) and no surface tensions. The values in a vacuum are on the same structures. There most ions with two or more negative charges don't bind their last electrons, which only the basis holds in. CCSD(T) is a composite estimate of its basis limit in a vacuum, with ωB97M-V's solvation energy added: Hartree–Fock in quadruple zeta, MP2's correlation extrapolated from triple and quadruple zeta (both by PySCF), and Psi4's DLPNO-CCSD(T) less its local MP2 in triple zeta, with its normal cut-offs, but for a tight one on pairs and looser ones on triples. The bases are jun-cc-pV(n+d)Z for H, B to F and Al to Cl, cc-pwCVnZ for the d block, and aug-cc-pwCVnZ less its highest diffuse shell for the heavier p block, with core potentials from Cu on. The d block's outer cores and the heavier p block's d shells are correlated, and other cores are frozen. On 14 small reactions of ours, the local approximation was 0.014 eV (0.6% of their mean size) from canonical CCSD(T) on average, and at most 0.04 eV (3%), and bound every complex a little too weakly.", "charges_and_bond_orders": "Charges, Wiberg's bond orders (both in intrinsic atomic orbitals) and frontier levels are ωB97M-V's in SMD. Atoms are numbered by their lines in that point's own structure, and angles are in degrees.", "free_energies": "A free energy adds to each method's energy the zero-point and thermal terms of a rigid rotor and harmonic oscillator, with Grimme's free-rotor entropy for soft modes, at 1 mol/L. Each state is the lowest arrangement that was found for it, with no symmetry number or entropy of conformers, so values are for one bond. Changes of conformer and of hydrogen bonds, the moves of protons away from an intermediate's centre or within the reactants' and products' complexes, and a metal's uptake of water are all taken to be fast.", "barriers_and_rates": "The barrier is the largest rise in free energy along the path, from the separate reactants, their complex, or any intermediate that is reached before that rise's top. B3LYP-D4, with estimated thermal terms, judges which minima off the path are so reached. But where such a minimum seemed deep enough to raise the barrier, and its way in lay within about 30 kJ/mol of that top, ωB97M-V at 25 °C settles it for all methods. Every method's barrier is along the path that is lowest by ωB97M-V, which needn't be its own lowest. Rates are Eyring's, with no tunnelling or recrossing. The continuum is that of pure water at 25 °C at every temperature, which is a rough stand-in for a hot or concentrated bath, and its own entropy is counted in the energy. Bringing molecules together costs a gas's entropy here, so a barrier from the separate reactants probably grows too fast with temperature, by roughly 15 kJ/mol in 100 K, and these rates give no reliable activation energy."}, "known_errors": "These calculations missed their check against measurements, in every method. On 31 measured rates of molecules in water, ωB97M-V's barriers are 13 kJ/mol (17%) off on average, which is over a hundredfold in rate. It orders 49 of 53 clearly different pairs of molecules' rates rightly, but its differences are about as far off as the measured ones are large. Against 19 etch rates of Si, Ge and their compounds, each taken as one site's barrier, it's 27 kJ/mol (30%) off, and orders only 16 of 21 clear pairs rightly, so it doesn't predict selectivities. Its 22 activation energies are 30 kJ/mol (51%) too low on average. No molecule tested an oxidation, fluoride's attack on Si, or any bond of Si or Ge but Si–O, and nothing tested HfO₂, ZrO₂, a low-k film or any III–V compound but AlN. For Si–Si and Si–H bonds, ωB97M-V's barriers are 4 kJ/mol (5%) off on average against five etch rates of silicon, in baths with no oxidant. In our own tests, three new searches in place of the one, with an earlier and less thorough way of following them up, moved 102 barriers by 4 kJ/mol (6%) on average, 13 of them by over 10, and by at most 26. Converging and vibrating the structures again in a triple-zeta basis on every atom moved 21 smaller cases' barriers by 1.2 kJ/mol (1.4%) on average, and by at most 4. The forces leave out the grid's response. Adding it, on a finer grid, moved 34 structures' free energies by 0.3 kJ/mol on average (0.4% of a typical barrier), and by at most 3.", "separate_reactants": {"about": "The zero of every level is the cluster alone at 1 mol/L, and the etchant together with its waters at 13.8 mol/L, which is pure water's 55.3 shared among such clusters, each in the continuum.", "cluster": {"centre": "Si2", "centre's_charge": 1.58, "centre's_neighbours": [{"atoms": "Si2–Si5", "group": "SiH(Si)(Si), which leaves", "length_ang": 2.336, "bond_order": 0.88, "charge": -0.1}, {"atoms": "Si2–O1", "group": "OH", "length_ang": 1.648, "bond_order": 0.77, "charge": -0.91, "hydrogen_bonds_accepted": 0, "angle_from_the_leaving_atom": 106}, {"atoms": "Si2–O3", "group": "OH", "length_ang": 1.649, "bond_order": 0.74, "charge": -0.91, "hydrogen_bonds_accepted": 0, "angle_from_the_leaving_atom": 112}, {"atoms": "Si2–O4", "group": "OH", "length_ang": 1.648, "bond_order": 0.74, "charge": -0.91, "hydrogen_bonds_accepted": 0, "angle_from_the_leaving_atom": 114}], "highest_filled_eV": -9.696, "lowest_empty_eV": 0.729, "imaginary_modes_counted_as_real_per_cm": ["27i"]}, "etchant_with_its_waters": {"molecules": "4 H₂O", "highest_filled_eV": -11.552}}, "mechanism": "associative: the centre takes a new group, and the bond breaks afterwards", "lowest_path_found": [{"point": "the reactants' complex", "molecules": "Si₄H₁₀O₃ + 4 H₂O", "free_energy_at_25_C_kJ_per_mol": {"ωB97M-V": 9.6, "PBE0-D3(BJ)": 4.4, "r²SCAN-D4": 4.3, "LC-ωPBE-D3(BJ)": 10.6, "ωB97M-V in C-PCM": 15.2}, "energy_without_thermal_terms_by_ωB97M-V_kJ_per_mol": -46.4, "centre": "Si2", "centre's_charge": 1.6, "centre's_neighbours": [{"atoms": "Si2–Si5", "group": "SiH(Si)(Si), which leaves", "length_ang": 2.348, "bond_order": 0.85, "charge": -0.12}, {"atoms": "Si2–O1", "group": "OH", "length_ang": 1.657, "bond_order": 0.7, "charge": -0.91, "hydrogen_bonds_accepted": 1, "angle_from_the_leaving_atom": 108}, {"atoms": "Si2–O3", "group": "OH", "length_ang": 1.64, "bond_order": 0.77, "charge": -0.93, "hydrogen_bonds_accepted": 0, "angle_from_the_leaving_atom": 112}, {"atoms": "Si2–O4", "group": "OH", "length_ang": 1.634, "bond_order": 0.79, "charge": -0.93, "hydrogen_bonds_accepted": 0, "angle_from_the_leaving_atom": 112}], "imaginary_modes_counted_as_real_per_cm": ["14i"]}, {"point": "saddle 1", "what": "Between the two ends of its descents, Si2–O10 forms.", "unstable_mode_per_cm": "110i", "that_mode_mostly_changes": ["Si2–O10"], "free_energy_at_25_C_kJ_per_mol": {"ωB97M-V": 51.2, "PBE0-D3(BJ)": 57.2, "r²SCAN-D4": 53.5, "LC-ωPBE-D3(BJ)": 56.4, "ωB97M-V in C-PCM": 53.9}, "energy_without_thermal_terms_by_ωB97M-V_kJ_per_mol": -1.3, "note": "By ωB97M-V, with the thermal terms, it lies under a neighbouring minimum, and so is no barrier from that side.", "centre": "Si2", "centre's_charge": 1.55, "centre's_neighbours": [{"atoms": "Si2–Si5", "group": "SiH(Si)(Si), which leaves", "length_ang": 2.338, "bond_order": 0.88, "charge": -0.07}, {"atoms": "Si2–O1", "group": "OH", "length_ang": 1.701, "bond_order": 0.67, "charge": -0.94, "hydrogen_bonds_accepted": 0, "angle_from_the_leaving_atom": 101}, {"atoms": "Si2–O3", "group": "OH", "length_ang": 1.665, "bond_order": 0.73, "charge": -0.91, "hydrogen_bonds_accepted": 0, "angle_from_the_leaving_atom": 118}, {"atoms": "Si2–O4", "group": "OH", "length_ang": 1.676, "bond_order": 0.69, "charge": -0.88, "hydrogen_bonds_accepted": 1, "angle_from_the_leaving_atom": 118}, {"atoms": "Si2–O10", "group": "OH₂", "length_ang": 2.298, "bond_order": 0.21, "charge": -0.75, "hydrogen_bonds_accepted": 0, "angle_from_the_leaving_atom": 82}]}, {"point": "intermediate 1", "what": "an adduct", "molecules": "Si₄H₁₂O₄ + 3 H₂O", "free_energy_at_25_C_kJ_per_mol": {"ωB97M-V": 51.3, "PBE0-D3(BJ)": 52.8, "r²SCAN-D4": 50.0, "LC-ωPBE-D3(BJ)": 52.4, "ωB97M-V in C-PCM": 59.7}, "energy_without_thermal_terms_by_ωB97M-V_kJ_per_mol": -8.1, "centre": "Si2", "centre's_charge": 1.55, "centre's_neighbours": [{"atoms": "Si2–Si5", "group": "SiH(Si)(Si), which leaves", "length_ang": 2.35, "bond_order": 0.85, "charge": -0.1}, {"atoms": "Si2–O1", "group": "OH", "length_ang": 1.731, "bond_order": 0.62, "charge": -0.94, "hydrogen_bonds_accepted": 0, "angle_from_the_leaving_atom": 96}, {"atoms": "Si2–O3", "group": "OH", "length_ang": 1.683, "bond_order": 0.69, "charge": -0.88, "hydrogen_bonds_accepted": 1, "angle_from_the_leaving_atom": 119}, {"atoms": "Si2–O4", "group": "OH", "length_ang": 1.677, "bond_order": 0.72, "charge": -0.91, "hydrogen_bonds_accepted": 0, "angle_from_the_leaving_atom": 118}, {"atoms": "Si2–O8", "group": "OH₂", "length_ang": 2.041, "bond_order": 0.31, "charge": -0.73, "hydrogen_bonds_accepted": 0, "angle_from_the_leaving_atom": 89}]}, {"point": "saddle 2", "what": "Between the two ends of its descents, Si2–Si5 breaks and H24 moves from O9 to O8.", "unstable_mode_per_cm": "119i", "that_mode_mostly_changes": ["Si2–Si5"], "free_energy_at_25_C_kJ_per_mol": {"ωB97M-V": 85.6, "PBE0-D3(BJ)": 79.7, "r²SCAN-D4": 74.2, "LC-ωPBE-D3(BJ)": 98.4, "ωB97M-V in C-PCM": 92.4}, "energy_without_thermal_terms_by_ωB97M-V_kJ_per_mol": 25.5, "centre": "Si2", "centre's_charge": 1.79, "centre's_neighbours": [{"atoms": "Si2–Si5", "group": "SiH(Si)(Si), which leaves", "length_ang": 2.942, "bond_order": 0.38, "charge": -0.38}, {"atoms": "Si2–O1", "group": "OH", "length_ang": 1.673, "bond_order": 0.69, "charge": -0.87, "hydrogen_bonds_accepted": 1, "angle_from_the_leaving_atom": 85}, {"atoms": "Si2–O3", "group": "OH", "length_ang": 1.669, "bond_order": 0.7, "charge": -0.86, "hydrogen_bonds_accepted": 1, "angle_from_the_leaving_atom": 85}, {"atoms": "Si2–O4", "group": "OH", "length_ang": 1.658, "bond_order": 0.74, "charge": -0.9, "hydrogen_bonds_accepted": 0, "angle_from_the_leaving_atom": 86}, {"atoms": "Si2–O9", "group": "OH", "length_ang": 1.711, "bond_order": 0.6, "charge": -0.86, "hydrogen_bonds_accepted": 1, "angle_from_the_leaving_atom": 177}], "other_changing_bonds": [{"atoms": "O8–H24", "length_ang": 1.033, "bond_order": 0.64}, {"atoms": "O9–H24", "length_ang": 1.523, "bond_order": 0.19}]}, {"point": "intermediate 2", "what": "an intermediate with the bond broken and a new group on the centre", "molecules": "SiH₄O₄ + Si₃H₇⁻ + H₃O⁺ + 2 H₂O", "free_energy_at_25_C_kJ_per_mol": {"ωB97M-V": 48.3, "PBE0-D3(BJ)": 44.9, "r²SCAN-D4": 37.1, "LC-ωPBE-D3(BJ)": 63.4, "ωB97M-V in C-PCM": 61.4}, "energy_without_thermal_terms_by_ωB97M-V_kJ_per_mol": -4.0, "centre": "Si2", "centre's_charge": 1.95, "centre's_neighbours": [{"atoms": "Si2–Si5", "group": "SiH(Si)(Si), which leaves", "length_ang": 4.307, "bond_order": 0, "charge": -0.42}, {"atoms": "Si2–O1", "group": "OH", "length_ang": 1.629, "bond_order": 0.76, "charge": -0.92, "hydrogen_bonds_accepted": 0, "angle_from_the_leaving_atom": 45}, {"atoms": "Si2–O3", "group": "OH", "length_ang": 1.635, "bond_order": 0.76, "charge": -0.91, "hydrogen_bonds_accepted": 0, "angle_from_the_leaving_atom": 126}, {"atoms": "Si2–O4", "group": "OH", "length_ang": 1.624, "bond_order": 0.78, "charge": -0.93, "hydrogen_bonds_accepted": 0, "angle_from_the_leaving_atom": 70}, {"atoms": "Si2–O11", "group": "OH", "length_ang": 1.654, "bond_order": 0.7, "charge": -0.89, "hydrogen_bonds_accepted": 1, "angle_from_the_leaving_atom": 120}]}, {"point": "saddle 3", "what": "Between the two ends of its descents, H24 moves from O9 to Si5.", "unstable_mode_per_cm": "753i", "that_mode_mostly_changes": ["O9–H24", "Si5–H24"], "free_energy_at_25_C_kJ_per_mol": {"ωB97M-V": 44.0, "PBE0-D3(BJ)": 39.3, "r²SCAN-D4": 28.4, "LC-ωPBE-D3(BJ)": 56.4, "ωB97M-V in C-PCM": 51.2}, "energy_without_thermal_terms_by_ωB97M-V_kJ_per_mol": 3.9, "note": "By ωB97M-V, with the thermal terms, it lies under a neighbouring minimum, and so is no barrier from that side.", "centre": "Si2", "centre's_charge": 1.96, "centre's_neighbours": [{"atoms": "Si2–Si5", "group": "SiH(Si)(Si), which leaves", "length_ang": 4.606, "bond_order": 0, "charge": -0.32}, {"atoms": "Si2–O1", "group": "OH", "length_ang": 1.632, "bond_order": 0.75, "charge": -0.91, "hydrogen_bonds_accepted": 0, "angle_from_the_leaving_atom": 37}, {"atoms": "Si2–O3", "group": "OH", "length_ang": 1.633, "bond_order": 0.75, "charge": -0.92, "hydrogen_bonds_accepted": 0, "angle_from_the_leaving_atom": 132}, {"atoms": "Si2–O4", "group": "OH", "length_ang": 1.624, "bond_order": 0.78, "charge": -0.93, "hydrogen_bonds_accepted": 0, "angle_from_the_leaving_atom": 78}, {"atoms": "Si2–O11", "group": "OH", "length_ang": 1.647, "bond_order": 0.71, "charge": -0.89, "hydrogen_bonds_accepted": 1, "angle_from_the_leaving_atom": 114}], "other_changing_bonds": [{"atoms": "Si5–H24", "length_ang": 1.938, "bond_order": 0.43}, {"atoms": "O9–H24", "length_ang": 1.165, "bond_order": 0.47}], "other_imaginary_modes_counted_as_real_per_cm": ["25i"]}, {"point": "the products' complex", "molecules": "SiH₄O₄ + Si₃H₈ + 3 H₂O", "free_energy_at_25_C_kJ_per_mol": {"ωB97M-V": -85.9, "PBE0-D3(BJ)": -65.1, "r²SCAN-D4": -79.0, "LC-ωPBE-D3(BJ)": -71.8, "ωB97M-V in C-PCM": -87.0}, "energy_without_thermal_terms_by_ωB97M-V_kJ_per_mol": -136.5, "centre": "Si2", "centre's_charge": 1.94, "centre's_neighbours": [{"atoms": "Si2–Si5", "group": "SiH₂(Si)(Si), which leaves", "length_ang": 4.515, "bond_order": 0, "charge": 0.2}, {"atoms": "Si2–O1", "group": "OH", "length_ang": 1.626, "bond_order": 0.75, "charge": -0.91, "hydrogen_bonds_accepted": 0}, {"atoms": "Si2–O3", "group": "OH", "length_ang": 1.633, "bond_order": 0.76, "charge": -0.91, "hydrogen_bonds_accepted": 0}, {"atoms": "Si2–O4", "group": "OH", "length_ang": 1.656, "bond_order": 0.7, "charge": -0.89, "hydrogen_bonds_accepted": 1}, {"atoms": "Si2–O9", "group": "OH", "length_ang": 1.628, "bond_order": 0.78, "charge": -0.94, "hydrogen_bonds_accepted": 0}]}], "barrier": {"at_25_C_kJ_per_mol": {"ωB97M-V": 85.6, "PBE0-D3(BJ)": 79.7, "r²SCAN-D4": 74.2, "LC-ωPBE-D3(BJ)": 98.4, "ωB97M-V in C-PCM": 92.4}, "range_over_the_methods_kJ_per_mol": 24.2, "that_range_as_percent_of_ωB97M-V's_barrier": 28, "by_ωB97M-V_it_runs": "from the separate reactants to saddle 2", "its_parts_by_ωB97M-V_kJ_per_mol": {"energy_in_a_vacuum": 26.6, "the_continuum": -1.1, "zero_point_energy": 10.7, "thermal_enthalpy": -5.1, "minus_T_times_entropy": 54.5}, "the_same_rise_by_the_structures'_B3LYP-D4_kJ_per_mol": 97.9}, "rates": [{"celsius": 25, "barrier_by_ωB97M-V_kJ_per_mol": 85.6, "log10_of_the_rate_per_second_in_pure_water": {"ωB97M-V": -2.2, "PBE0-D3(BJ)": -1.2, "r²SCAN-D4": -0.2, "LC-ωPBE-D3(BJ)": -4.4, "ωB97M-V in C-PCM": -3.4}}, {"celsius": 80, "barrier_by_ωB97M-V_kJ_per_mol": 96.0, "log10_of_the_rate_per_second_in_pure_water": {"ωB97M-V": -1.3, "PBE0-D3(BJ)": -0.5, "r²SCAN-D4": 0.4, "LC-ωPBE-D3(BJ)": -3.2, "ωB97M-V in C-PCM": -2.3}}, {"celsius": 160, "barrier_by_ωB97M-V_kJ_per_mol": 111.4, "log10_of_the_rate_per_second_in_pure_water": {"ωB97M-V": -0.5, "PBE0-D3(BJ)": 0.2, "r²SCAN-D4": 0.9, "LC-ωPBE-D3(BJ)": -2.0, "ωB97M-V in C-PCM": -1.3}}], "another_path": {"mechanism": "associative: the centre takes a new group, and the bond breaks afterwards", "points": ["the reactants' complex", {"point": "saddle 4", "what": "Between the two ends of its descents, Si2–O10 forms, H25 moves from O9 to O11 and H26 moves from O10 to O9.", "unstable_mode_per_cm": "640i", "that_mode_mostly_changes": ["O11–H25", "O9–H25"], "free_energy_at_25_C_kJ_per_mol": {"ωB97M-V": 88.3, "PBE0-D3(BJ)": 82.5, "r²SCAN-D4": 72.5, "LC-ωPBE-D3(BJ)": 88.4, "ωB97M-V in C-PCM": 95.1}, "energy_without_thermal_terms_by_ωB97M-V_kJ_per_mol": 29.8, "note": "By ωB97M-V, with the thermal terms, it lies under a neighbouring minimum, and so is no barrier from that side.", "centre": "Si2", "centre's_charge": 1.54, "centre's_neighbours": [{"atoms": "Si2–Si5", "group": "SiH(Si)(Si), which leaves", "length_ang": 2.363, "bond_order": 0.83, "charge": -0.08}, {"atoms": "Si2–O1", "group": "OH", "length_ang": 1.755, "bond_order": 0.59, "charge": -0.95, "hydrogen_bonds_accepted": 0, "angle_from_the_leaving_atom": 88}, {"atoms": "Si2–O3", "group": "OH", "length_ang": 1.716, "bond_order": 0.64, "charge": -0.88, "hydrogen_bonds_accepted": 1, "angle_from_the_leaving_atom": 121}, {"atoms": "Si2–O4", "group": "OH", "length_ang": 1.707, "bond_order": 0.66, "charge": -0.88, "hydrogen_bonds_accepted": 1, "angle_from_the_leaving_atom": 124}, {"atoms": "Si2–O10", "group": "OH", "length_ang": 1.831, "bond_order": 0.5, "charge": -0.87, "hydrogen_bonds_accepted": 1, "angle_from_the_leaving_atom": 91}], "other_changing_bonds": [{"atoms": "O9–H25", "length_ang": 1.188, "bond_order": 0.44}, {"atoms": "O9–H26", "length_ang": 1.046, "bond_order": 0.62}, {"atoms": "O10–H26", "length_ang": 1.491, "bond_order": 0.22}, {"atoms": "O11–H25", "length_ang": 1.237, "bond_order": 0.4}]}, {"point": "intermediate 3", "what": "an adduct", "molecules": "Si₄H₁₁O₄⁻ + H₃O⁺ + 2 H₂O", "free_energy_at_25_C_kJ_per_mol": {"ωB97M-V": 90.2, "PBE0-D3(BJ)": 86.7, "r²SCAN-D4": 78.3, "LC-ωPBE-D3(BJ)": 92.8, "ωB97M-V in C-PCM": 97.1}, "energy_without_thermal_terms_by_ωB97M-V_kJ_per_mol": 24.6, "centre": "Si2", "centre's_charge": 1.54, "centre's_neighbours": [{"atoms": "Si2–Si5", "group": "SiH(Si)(Si), which leaves", "length_ang": 2.366, "bond_order": 0.83, "charge": -0.08}, {"atoms": "Si2–O1", "group": "OH", "length_ang": 1.757, "bond_order": 0.59, "charge": -0.95, "hydrogen_bonds_accepted": 0, "angle_from_the_leaving_atom": 87}, {"atoms": "Si2–O3", "group": "OH", "length_ang": 1.73, "bond_order": 0.62, "charge": -0.86, "hydrogen_bonds_accepted": 1, "angle_from_the_leaving_atom": 121}, {"atoms": "Si2–O4", "group": "OH", "length_ang": 1.71, "bond_order": 0.66, "charge": -0.88, "hydrogen_bonds_accepted": 1, "angle_from_the_leaving_atom": 126}, {"atoms": "Si2–O10", "group": "OH", "length_ang": 1.799, "bond_order": 0.53, "charge": -0.9, "hydrogen_bonds_accepted": 1, "angle_from_the_leaving_atom": 92}]}, {"point": "saddle 5", "what": "Between the two ends of its descents, Si2–Si5 breaks.", "unstable_mode_per_cm": "82i", "that_mode_mostly_changes": ["Si2–Si5"], "free_energy_at_25_C_kJ_per_mol": {"ωB97M-V": 92.4, "PBE0-D3(BJ)": 86.1, "r²SCAN-D4": 80.1, "LC-ωPBE-D3(BJ)": 103.6, "ωB97M-V in C-PCM": 100.6}, "energy_without_thermal_terms_by_ωB97M-V_kJ_per_mol": 30.3, "centre": "Si2", "centre's_charge": 1.76, "centre's_neighbours": [{"atoms": "Si2–Si5", "group": "SiH(Si)(Si), which leaves", "length_ang": 2.856, "bond_order": 0.45, "charge": -0.36}, {"atoms": "Si2–O1", "group": "OH", "length_ang": 1.683, "bond_order": 0.68, "charge": -0.88, "hydrogen_bonds_accepted": 1, "angle_from_the_leaving_atom": 86}, {"atoms": "Si2–O3", "group": "OH", "length_ang": 1.689, "bond_order": 0.66, "charge": -0.85, "hydrogen_bonds_accepted": 1, "angle_from_the_leaving_atom": 85}, {"atoms": "Si2–O4", "group": "OH", "length_ang": 1.663, "bond_order": 0.74, "charge": -0.9, "hydrogen_bonds_accepted": 0, "angle_from_the_leaving_atom": 88}, {"atoms": "Si2–O8", "group": "OH", "length_ang": 1.707, "bond_order": 0.61, "charge": -0.89, "hydrogen_bonds_accepted": 1, "angle_from_the_leaving_atom": 176}]}, "intermediate 2", "saddle 3", "the products' complex"], "barrier_at_25_C_kJ_per_mol": {"ωB97M-V": 92.4, "PBE0-D3(BJ)": 86.7, "r²SCAN-D4": 80.1, "LC-ωPBE-D3(BJ)": 103.6, "ωB97M-V in C-PCM": 100.6}}, "net_reaction": {"about": "That bond's reaction with the neutral reagent, between separate molecules in the continuum with no explicit water, each at 1 mol/L but for water, which is pure. Against eight measured equilibria, ωB97M-V's net reactions are 28 kJ/mol (109%) too favourable for the four in which HF replaces a borate's OH, and 6 (47%) off on average for the rest.", "smiles": "O + O[Si](O)(O)[SiH]([SiH3])[SiH3] >> O[Si](O)(O)O + [SiH3][SiH2][SiH3]", "free_energy_at_25_C_kJ_per_mol": {"ωB97M-V": -120.3, "PBE0-D3(BJ)": -100.6, "r²SCAN-D4": -115.2, "LC-ωPBE-D3(BJ)": -105.4, "CCSD(T)": -117.4, "ωB97M-V in C-PCM": -124.3}, "energy_without_thermal_terms_by_ωB97M-V_kJ_per_mol": -100.6}, "other_saddles_or_held_points": {"about": "These are the structures' own B3LYP-D4 energies, with no thermal terms, above the reactants' complex. None is on the paths above.", "list": [{"between": ["the reactants' complex", "intermediate 2"], "is_a_saddle": true, "energy_kJ_per_mol": 111.7, "changing_bonds_ang": ["Si–Si 3.06", "O–H 1.30", "O–H 1.13"]}]}, "starts_in_the_search": 9302, "series": ["Si(OH)₃ bound to a larger piece of Si or SiGe, in which what changes is the group that leaves", "Si(OH)₃–SiH(SiH₃)₂ with each etchant"], "structures_ang": {"the separate cluster": ["O -1.381 2.218 0.882", "Si -0.405 0.954 1.290", "O -1.230 -0.240 2.071", "O 0.688 1.365 2.454", "Si 0.553 0.209 -0.707", "Si 1.963 -1.601 -0.222", "Si -1.166 -0.459 -2.157", "H -1.867 2.693 1.576", "H -1.973 -0.663 1.614", "H 1.328 2.066 2.258", "H 1.340 1.311 -1.327", "H 3.032 -1.197 0.729", "H 2.603 -2.125 -1.457", "H 1.169 -2.695 0.398", "H -2.000 -1.490 -1.484", "H -2.035 0.695 -2.509", "H -0.618 -1.040 -3.411"], "the reactants' complex": ["O 0.578 1.282 -0.404", "Si -0.078 0.960 1.084", "O -1.384 1.905 1.382", "O 1.018 1.389 2.218", "Si -0.612 -1.324 1.178", "Si -2.532 -1.802 -0.086", "Si 1.159 -2.611 0.335", "O 3.219 0.561 -0.790", "O 3.475 0.334 1.928", "O -1.176 1.093 -2.479", "O -3.130 1.964 -0.683", "H -0.001 1.184 -1.201", "H -2.530 1.708 -1.419", "H 1.924 0.976 2.177", "H -0.881 -1.733 2.587", "H -3.711 -1.050 0.416", "H -2.317 -1.440 -1.512", "H -2.849 -3.255 -0.026", "H 0.819 -4.060 0.345", "H 2.399 -2.424 1.135", "H 1.443 -2.213 -1.069", "H 2.279 0.855 -0.750", "H 3.707 1.317 -1.150", "H 3.493 -0.610 2.146", "H 3.498 0.368 0.939", "H -0.966 1.615 -3.270", "H -1.338 0.191 -2.803", "H -3.429 2.861 -0.900", "H -2.079 1.956 0.673"], "saddle 1": ["O -0.480 2.699 -1.522", "Si -0.378 1.427 -0.399", "O -0.912 2.154 1.001", "O 1.282 1.227 -0.515", "Si -1.742 -0.182 -1.406", "Si -2.714 -1.730 0.058", "Si -0.453 -1.312 -3.008", "O 1.748 -2.171 0.451", "O 1.082 0.696 3.442", "O -0.101 -0.258 1.139", "O 2.976 1.516 1.647", "H -1.370 2.977 -1.786", "H -1.118 3.095 0.892", "H 1.676 1.769 -1.217", "H -2.824 0.520 -2.160", "H -3.243 -1.071 1.281", "H -1.735 -2.771 0.461", "H -3.855 -2.422 -0.608", "H -1.265 -2.289 -3.782", "H 0.654 -2.061 -2.354", "H 0.155 -0.353 -3.971", "H 1.547 -3.025 0.864", "H 1.702 -2.347 -0.502", "H 0.650 1.480 3.813", "H 1.831 1.048 2.897", "H 0.547 -0.954 0.874", "H 0.241 0.097 1.996", "H 2.406 1.377 0.854", "H 3.690 0.866 1.562"], "intermediate 1": ["O 0.519 -1.874 1.830", "Si 1.053 -0.626 0.756", "O 1.400 0.425 2.024", "O 2.297 -1.469 0.013", "Si -0.980 -0.402 -0.401", "Si -2.762 -0.368 1.121", "Si -1.191 -2.297 -1.766", "O 1.828 0.891 -0.368", "O 0.551 3.250 -0.273", "O 2.047 0.145 -2.956", "O -0.132 2.721 2.307", "H 0.219 -2.701 1.427", "H 1.256 0.005 2.887", "H 2.370 -2.386 0.317", "H -1.083 0.798 -1.279", "H -2.570 0.700 2.142", "H -4.064 -0.114 0.445", "H -2.864 -1.668 1.836", "H -2.522 -2.395 -2.425", "H -0.153 -2.282 -2.836", "H -0.987 -3.528 -0.954", "H 1.345 1.766 -0.350", "H 1.917 0.640 -1.326", "H -0.223 3.221 -0.856", "H 0.187 3.170 0.645", "H 1.600 0.763 -3.556", "H 1.590 -0.701 -3.092", "H 0.397 1.890 2.257", "H -1.047 2.424 2.431"], "saddle 2": ["O -0.848 -0.947 -1.402", "Si -0.993 -0.858 0.262", "O 0.349 -0.379 1.131", "O -2.508 -0.852 0.936", "Si -1.403 2.024 -0.160", "Si -1.645 3.256 1.826", "Si 0.427 3.129 -1.137", "O 1.536 -3.450 -0.241", "O -0.693 -2.516 0.561", "O 2.796 -1.663 1.092", "O 1.163 -2.445 -2.571", "H 1.866 -1.855 -2.887", "H 0.511 0.574 1.156", "H -2.981 -0.009 0.884", "H -2.555 2.544 -0.989", "H -1.746 4.742 1.691", "H -2.855 2.840 2.600", "H -0.482 3.010 2.732", "H 1.668 2.874 -0.344", "H 0.717 2.624 -2.514", "H 0.329 4.616 -1.267", "H 1.519 -3.112 -1.211", "H -0.993 -0.109 -1.866", "H 0.607 -3.170 0.113", "H -1.434 -3.113 0.384", "H 2.167 -2.828 0.275", "H 3.076 -1.935 1.980", "H 0.440 -1.848 -2.257", "H 1.965 -1.144 1.222"], "intermediate 2": ["O -0.039 0.168 -2.048", "Si -1.336 1.016 -1.546", "O -1.499 2.403 -2.395", "O -1.265 1.507 0.000", "Si 2.271 -0.440 0.305", "Si 2.139 0.145 2.579", "Si 2.893 1.675 -0.521", "O -1.755 -0.357 1.957", "O -0.455 -2.184 0.605", "O -1.953 -2.633 -1.385", "O -2.605 -0.009 -1.817", "H 0.586 -0.193 -1.369", "H -1.470 2.368 -3.362", "H -1.447 0.861 0.723", "H 3.615 -1.136 0.276", "H 3.301 0.874 3.182", "H 0.954 1.024 2.827", "H 1.931 -1.046 3.462", "H 3.197 1.655 -1.985", "H 4.087 2.317 0.115", "H 1.782 2.661 -0.361", "H -2.694 -0.537 2.132", "H -1.363 -0.141 2.820", "H 0.395 -1.674 0.327", "H -0.984 -1.532 1.172", "H -1.476 -2.967 -2.162", "H -1.027 -2.388 -0.245", "H -2.274 -1.733 -1.637", "H -3.509 0.299 -1.650"], "saddle 3": ["O -0.085 0.111 -2.187", "Si -1.515 0.890 -2.074", "O -1.691 1.879 -3.361", "O -1.679 1.765 -0.716", "Si 2.193 -0.397 0.337", "Si 3.346 -0.937 2.310", "Si 2.049 1.940 0.552", "O -1.667 0.471 1.675", "O -0.519 -1.790 0.798", "O -1.799 -2.720 -1.276", "O -2.666 -0.280 -2.214", "H 0.350 -0.223 -1.376", "H -1.143 2.676 -3.420", "H -1.680 1.317 0.166", "H 3.246 -0.579 -0.726", "H 4.644 -0.226 2.520", "H 2.508 -0.620 3.505", "H 3.662 -2.394 2.406", "H 1.567 2.605 -0.694", "H 3.316 2.643 0.922", "H 1.063 2.294 1.618", "H -1.058 0.895 2.303", "H -2.525 0.437 2.129", "H 0.493 -1.319 0.467", "H -1.040 -1.012 1.147", "H -1.013 -2.156 -0.013", "H -2.528 -3.303 -1.013", "H -2.225 -1.923 -1.668", "H -3.601 -0.043 -2.116"], "the products' complex": ["O -0.459 0.192 0.166", "Si -0.743 -0.829 1.398", "O -2.140 -1.642 1.159", "O 0.558 -1.853 1.433", "Si -0.692 0.598 -2.885", "Si 0.096 -1.570 -2.438", "Si -2.775 1.003 -1.875", "O 1.831 1.556 0.585", "O -0.951 -0.086 2.831", "O 3.082 -0.835 0.773", "O 0.884 1.874 3.172", "H 0.357 0.752 0.209", "H -2.217 -2.194 0.366", "H 0.609 -2.505 2.149", "H -0.816 0.782 -4.361", "H -0.872 -2.333 -1.608", "H 1.405 -1.539 -1.739", "H 0.283 -2.330 -3.706", "H -3.302 -0.223 -1.226", "H -3.773 1.429 -2.897", "H -2.690 2.085 -0.860", "H 2.218 2.193 -0.034", "H 1.285 1.914 2.272", "H 0.488 2.747 3.312", "H -0.312 0.648 3.039", "H 2.441 0.773 0.610", "H 3.662 -0.929 1.544", "H 2.244 -1.283 1.027", "H 0.301 1.601 -2.416"], "saddle 4": ["O 1.299 -0.261 -1.306", "Si 0.128 -0.132 -0.006", "O 1.258 -0.555 1.214", "O -0.035 1.545 -0.282", "Si -1.151 -1.792 -1.099", "Si -2.406 -0.736 -2.774", "Si 0.149 -3.441 -2.140", "O 1.950 3.144 0.786", "O -0.716 1.608 3.229", "O -1.159 0.048 1.285", "O 1.671 1.503 2.882", "H 1.924 0.478 -1.367", "H 2.103 -0.835 0.830", "H -0.749 1.953 0.229", "H -2.133 -2.479 -0.203", "H -1.501 -0.050 -3.735", "H -3.313 0.296 -2.197", "H -3.252 -1.684 -3.553", "H 0.837 -2.892 -3.339", "H 1.198 -3.973 -1.225", "H -0.672 -4.601 -2.590", "H 2.788 3.077 0.303", "H 1.304 2.604 0.269", "H -1.082 2.488 3.038", "H 0.466 1.644 3.125", "H -0.979 0.982 2.434", "H -1.458 -0.794 1.656", "H 1.889 2.195 2.192", "H 1.641 0.658 2.345"], "intermediate 3": ["O 1.456 -0.641 -0.974", "Si 0.079 -0.101 -0.024", "O 0.886 -0.396 1.478", "O 0.281 1.496 -0.603", "Si -1.164 -1.812 -1.085", "Si -1.671 -1.097 -3.260", "Si 0.018 -3.826 -1.287", "O 2.320 2.856 0.666", "O -1.103 2.468 2.621", "O -1.367 0.483 0.873", "O 1.332 1.773 2.786", "H 2.192 -0.012 -1.020", "H 1.730 -0.854 1.343", "H -0.440 2.085 -0.333", "H -2.469 -2.118 -0.421", "H -0.417 -0.849 -4.022", "H -2.444 0.176 -3.246", "H -2.471 -2.091 -4.029", "H 1.106 -3.705 -2.295", "H 0.647 -4.223 0.004", "H -0.859 -4.954 -1.713", "H 2.198 3.813 0.560", "H 1.645 2.434 0.077", "H -1.303 1.723 1.975", "H 0.365 2.143 2.842", "H -1.650 2.298 3.403", "H -1.877 -0.226 1.290", "H 1.789 2.309 2.042", "H 1.194 0.848 2.355"], "saddle 5": ["O -0.481 -1.578 -1.038", "Si -0.468 -1.196 0.601", "O -0.571 0.438 1.016", "O -0.044 -2.359 1.713", "Si 2.316 -0.667 0.252", "Si 3.421 0.370 2.050", "Si 2.616 0.914 -1.464", "O -2.153 -1.383 0.804", "O -1.556 0.464 -2.605", "O -4.112 0.392 0.352", "O -2.203 1.806 -0.527", "H 0.392 -1.700 -1.439", "H 0.273 0.896 1.138", "H 0.908 -2.509 1.801", "H 3.277 -1.768 -0.134", "H 2.664 1.584 2.482", "H 4.820 0.831 1.793", "H 3.495 -0.515 3.250", "H 4.016 1.375 -1.718", "H 2.109 0.410 -2.776", "H 1.826 2.147 -1.167", "H -4.499 0.698 1.187", "H -2.481 -2.276 0.627", "H -2.314 0.158 -3.127", "H -1.210 -0.338 -2.144", "H -3.079 1.359 -0.197", "H -3.456 -0.318 0.597", "H -1.991 1.350 -1.429", "H -1.517 1.415 0.104"]}, "run_times": ["search by a learned potential (OrbMol-v2) plus a model of solvation (29 atoms): 947 s on 32 vCPUs (AMD EPYC).", "convergence of saddles, with the descents to their ends, by B3LYP-D4 in C-PCM water, in PySCF, 6 runs (29 atoms): 648 to 1,277 s each on 8 vCPUs (AMD EPYC, Intel Xeon).", "relaxation of the lowest candidates by B3LYP-D4 in C-PCM water, in PySCF, 7 runs (17 to 29 atoms): 68 to 628 s each on 8 vCPUs (AMD EPYC, Intel Xeon).", "vibrations by B3LYP-D4 in C-PCM water, in PySCF, 10 runs (29 atoms): 591 to 1,017 s each on 32 vCPUs (AMD EPYC, Intel Xeon).", "def2-TZVPD single points in PySCF, in four functionals in SMD water, and in ωB97M-V also in C-PCM and a vacuum, 16 runs (3 to 29 atoms): 18 to 2,236 s each on 4 vCPUs (AMD EPYC, Intel Xeon).", "search by a learned potential (OrbMol-v2) plus a model of solvation, 3 runs (11 to 17 atoms): 46 to 287 s each on 16 vCPUs (AMD EPYC).", "vibrations by B3LYP-D4 in C-PCM water, in PySCF (17 atoms): 234 s on 16 vCPUs (AMD EPYC).", "relaxation of the lowest candidates by B3LYP-D4 in C-PCM water, in PySCF, 4 runs (3 to 12 atoms): 17 to 133 s each on 4 vCPUs (AMD EPYC).", "vibrations by B3LYP-D4 in C-PCM water, in PySCF, 4 runs (3 to 12 atoms): 7 to 235 s each on 4 vCPUs (AMD EPYC, Intel Xeon).", "search by a learned potential (OrbMol-v2) plus a model of solvation, 2 runs (3 to 9 atoms): 10 to 208 s each on 4 vCPUs (AMD EPYC)."]}